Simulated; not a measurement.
{"formula": "Sr2ScNbO6", "space_group": "P2_1/c", "property": "Bader charges", "method": {"name": "r²SCAN, with Bader's analysis of the density", "program": "our DFT code", "known_error": "In our tests on over 100 crystals, our DFT code's and VASP's mean charges of an element differed by 0.01 e in the median, and by about 0.3 e at most, in perchlorates, where our DFT code's match a calculation with all the electrons."}, "notes": ["A Bader charge is not an oxidation state: in a salt it's usually smaller, and in an alloy it also counts how the atoms share the space.", "Our own script averages the atoms' charges, and gives any maximum of the density on a bond between two like atoms of a non-metal or metalloid to those atoms.", "The remaining notes are on the crystal's structure and ground state.", "In a wide-gap oxide of Ti, V, Nb, Ta, Mo or W, the gap in r²SCAN is typically 0 to 15% below the measured edge of absorption, by our tests."], "structure": {"cell": {"a": 5.702, "b": 5.706, "c": 9.861, "beta": 125.27}, "sites": [["Sr", "4e", 0.2541, 0.0212, 0.7499], ["Sc", "2a", 0, 0, 0], ["Nb", "2d", 0.5, 0, 0.5], ["O", "4e", 0.1962, 0.0102, 0.2567], ["O", "4e", 0.2613, 0.7166, 0.0313], ["O", "4e", 0.3163, 0.229, 0.032]], "relaxed_in": "r²SCAN", "starting_structure": "a calculated one from the Materials Project"}, "values": {"mean_charges_e": {"Sr": 1.63, "Sc": 2.1, "Nb": 2.86, "O": -1.37}, "mean_basin_volumes_Å3": {"Sr": 16.1, "Sc": 8.1, "Nb": 8.7, "O": 13.7}}, "ground_state": {"method": "r²SCAN", "program": "our DFT code", "energy_above_hull_meV_per_atom": 0, "magnetic_order": "none"}, "run_times": {"this_property": ["Our DFT code, r²SCAN single point with Bader charges (20 atoms, 150 k-points): 12 s on 16 vCPUs (AMD EPYC)."]}}